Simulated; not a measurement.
{"formula": "LaPtAl", "space_group": "Pnma", "property": "orbital make-up of the electronic states", "method": {"name": "r²SCAN, with Löwdin's projections of the states", "program": "our DFT code", "known_error": "In our tests on 61 crystals, our DFT code and VASP agreed within 0.05 eV on a centre and 1 point on a share nine times in ten, but another choice of orbitals often changes a share by 10 to 60% of itself, and typically moves a centre by 0.1 eV, or by 0.3 for an early metal's d and 0.7 for a metal's p."}, "notes": ["Our DFT code projects the states on free atoms' orbitals, made orthogonal by Löwdin's method, and our own script averages over energy, so counts and shares are approximate.", "A shell's centre is the mean energy of the middle 80% of its filled states, over all its element's atoms, and its marks are the means around their 10% and 90% points. Its count includes its share of the bonds, so a formally empty shell has one too.", "Energies are from the Fermi level, and states are counted down to −12 eV, or −17 for La 5d and Al 3p. A shell may have gaps between its marks, so its centre is a mean and needn't be a level. Weight in a distant band can pull a mark far out, and the centre too.", "Densities of states are of both spins, and are converged to about 5%, except beside narrow peaks and in dips. Those at the Fermi level are averaged over about 0.1 eV, so beside a steep edge they take in its tail.", "The rest of the states lies in shells that aren't named, such as most elements' outer s, or in no orbital, as between the atoms. Most metals' empty p shells aren't projected on, so their neighbours' counts and shares take in part of that weight.", "The d shell of La is wide enough to take in part of the neighbours' states, so its weight in the filled states and at the Fermi level can be too high.", "The f shell of La is empty in the free atom, so its count is mixed in from other states, and its weight in the filled states and at the Fermi level depends much on the projection.", "These states are calculated without spin–orbit coupling, which would split Pt 5d."], "structure": {"cell": {"a": 7.298, "b": 4.567, "c": 7.838}, "sites": [["La", "4c", 0.0384, 0.25, 0.1755], ["Pt", "4c", 0.2874, 0.25, 0.8822], ["Al", "4c", 0.1383, 0.25, 0.5659]], "relaxed_in": "r²SCAN", "starting_structure": "a calculated one from the Materials Project"}, "values": {"filled_shells": {"La 5d": {"electrons_per_atom": 2.2, "centre_eV": -2.8, "lower_mark_eV": -5.9, "upper_mark_eV": -0.5}, "La 4f": {"electrons_per_atom": 0.2, "centre_eV": -2.3, "lower_mark_eV": -4.5, "upper_mark_eV": -0.4}, "Pt 5d": {"electrons_per_atom": 8.9, "centre_eV": -3.85, "lower_mark_eV": -4.8, "upper_mark_eV": -2.8}, "Al 3p": {"electrons_per_atom": 2.0, "centre_eV": -2.87, "lower_mark_eV": -5.8, "upper_mark_eV": -0.6}}, "states_at_the_fermi_level_per_eV_per_atom": 0.42, "mean_states_per_eV_per_atom_in_ranges_from_the_fermi_level": {"−1.5 to 0 eV": 0.49, "−0.3 to 0 eV": 0.28, "0 to 0.3 eV": 0.64, "0 to 1.5 eV": 0.69}, "shares_at_the_fermi_level_percent": {"La 5d": 45, "Al 3p": 25, "Pt 5d": 9, "La 4f": 5, "the rest": 15}, "states_at_the_fermi_level_per_eV_per_atom_of_its_element": {"La 5d": 0.58, "La 4f": 0.067, "Pt 5d": 0.12, "Al 3p": 0.32}}, "ground_state": {"method": "r²SCAN", "program": "our DFT code", "energy_above_hull_meV_per_atom": 0, "magnetic_order": "none"}, "notes_on_the_results": {"notes": ["Within 1.5 eV of the Fermi level the density of states, per eV and atom and averaged over about 0.1 eV, is highest (1.02) at the upper end of that range. Within 1.5 eV of the Fermi level it is lowest (0.26) at −0.15 eV."]}, "run_times": {"this_property": ["Our DFT code, r²SCAN single point with density of states (12 atoms, 200 k-points, 1,215-point k-mesh for the density of states): 29 s on 16 vCPUs (AMD EPYC)."]}}